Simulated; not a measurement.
{"formula": "CrRh8Pt2", "space_group": "C2/m", "property": "magnetic ground state among collinear orders", "method": {"name": "r²SCAN", "program": "dft", "known_error": "On metals of V to Ni other than oxides and halides in our tests, it told rightly whether a magnet has a net moment or is an antiferromagnet in 82 of 96, made strong magnets' net moments 14% too large on average, and gave moments to 13 of 22 that have no magnetic order. Its competing phases and elements may have used any of our builds. Put on one zero, their energies agreed within 0.13 meV per atom in nine of ten, but about one magnetic run in fifty ended in another state."}, "notes": ["The moments are spins alone, and a site's is that within a sphere whose radius is about 0.4 of its atom's shortest bond.", "A label such as Rh1 counts that element's sites, in the structure's order.", "The values with spin–orbit coupling rest on a further run, with no atom moved and the spins started along c. All the others leave it out.", "The polarisation is averaged over about 0.1 eV.", "Moments that are too large can reverse the polarisation's sign, as they do in iron.", "r²SCAN puts the magnetic metals Cr, Fe and Co too low in energy beside many of their compounds, so one that has been made can seem unstable, most of all where that element is among its competing phases.", "In our tests r²SCAN made most magnetic metals' net moments too large, a few by over half. A weak moment can be several times too large, and even a large one may not be real."], "caution": "Some of these results are doubtful; see the notes after them.", "values": {"magnetic_order": "ferrimagnetic", "kind_of_order_is_decided_in_this_method": true, "net_moment_μB_per_formula_unit": 0.22, "magnetisation_T": 0.017, "site_moments_μB": {"Cr": 2.51, "Rh1": -0.28, "Rh2": -0.31, "Rh3": -0.25, "Rh4": -0.28, "Pt": -0.13}, "spin_polarisation_at_fermi_level_percent": 4, "with_spin_orbit": {"sizes_of_spin_moments_μB": {"Cr": 2.51, "Rh": 0.28}, "net_spin_moment_μB_per_formula_unit": 0.27}, "without_it_on_the_same_k_points": {"sizes_of_spin_moments_μB": {"Cr": 2.51, "Rh": 0.28}, "net_spin_moment_μB_per_formula_unit": 0.21}, "list_of_orders": [{"order": "parallel spins on Cr", "energy_meV_per_magnetic_atom": 0}, {"order": "spins opposed in none of the Cr–Cr pairs at 3.81 Å, none at 6.04 Å and 1/4 at 7.15 Å", "energy_meV_per_magnetic_atom": 4.3}, {"order": "spins opposed in none of the Cr–Cr pairs at 3.81 Å, none at 6.04 Å and half at 7.15 Å", "energy_meV_per_magnetic_atom": 16.7}, {"order": "spins opposed in none of the Cr–Cr pairs at 3.81 Å, all at 6.04 Å and half at 7.15 Å", "energy_meV_per_magnetic_atom": 47}, {"order": "spins opposed in all of the Cr–Cr pairs at 3.81 Å, all at 6.04 Å and 1/4 at 7.15 Å", "energy_meV_per_magnetic_atom": 49}]}, "structure": {"cell": {"a": 13.783, "b": 3.814, "c": 6.043, "beta": 105.2}, "sites": [["Cr", "2a", 0, 0, 0], ["Rh", "4i", 0.088, 0, 0.4475], ["Rh", "4i", 0.1792, 0, 0.9108], ["Rh", "4i", 0.3679, 0, 0.8255], ["Rh", "4i", 0.4569, 0, 0.2683], ["Pt", "4i", 0.275, 0, 0.3626]], "relaxed_in": "r²SCAN", "starting_structure": "a calculated one from the Alexandria database"}, "ground_state": {"method": "r²SCAN", "program": "dft", "energy_above_hull_meV_per_atom": 33}, "notes_on_the_results": {"notes": ["By their coarse meshes of k-points, the list's energies can be several meV off.", "The sites' moments are largely cancelled by an opposed spin that is spread over the other atoms and between them.", "This is the lowest state found from nine collinear starts. The list's distances and energies, per Cr, are from rougher runs with fewer k-points, on the structure relaxed from parallel spins. With the two compared states relaxed and with the full k-points, the best other state of short period whose large spins aren't parallel (spins opposed in none of the pairs at 3.81 Å, none at 6.04 Å and half at 7.15 Å) lies 18.2 meV per Cr higher. An order that turns over less often, as with two layers up and two down, or unevenly, as with one spin in four, lies closer to parallel spins, at +12.0 meV per Cr with the full k-points, but isn't counted as the best other state. The list leaves out further states, from +60 up."]}}